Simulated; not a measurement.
{"fragment": "Hacac", "formula": "C5H8O2", "abbreviations": {"Hacac": "acetylacetone (enol), C5H8O2"}, "face": "Rh(211)", "about": "Part of a network of reactions for the thermal atomic layer deposition of Rh on itself. The slab was cut from the crystal at rev-vdW-DF2's lattice (a = 3.811 Å), and is 8.4 Å thick, with its lowest 50% of atoms held. It has (111) terraces three atoms wide, between (100) steps. In rev-vdW-DF2's tests of this slab with Cl, CO and an adatom, a finer k-mesh than the energies' moved an energy of adsorption by up to 0.02 eV (1.3%), a wider cell (where the site was the same) by 0.006 eV (0.4%), and more held layers by 0.03 eV (1.7%), where the percentages are of those energies' mean size. The clean slab has no moment in rev-vdW-DF2, but r²SCAN+rVV10 has a magnetic state that is 2 meV an atom lower, which isn't used.", "method": "Plane-wave PAW DFT. rev-vdW-DF2 made the structures and vibrations, from starts that learned potentials proposed, and r²SCAN+rVV10, optB88-vdW and RPBE are single points on those structures. optB88-vdW is close kin to rev-vdW-DF2, so their agreement shows little, and RPBE has no dispersion, so it binds large fragments too weakly. A star marks what is adsorbed. Each fragment is alone in its cell on a clean face, where a film that grows is crowded and rough. Energies are electronic, with no zero-point energy unless they say so. The slab is Rh72, with its lowest 36 atoms held, in a cell of 1.07 nm² by 25 Å, with a dipole correction. Its k-mesh is 2×2 shifted for structures and 3×3 for energies, which are extrapolated from a Gaussian smearing of 0.2 eV. Each energy had a search for lower electronic states. rev-vdW-DF2's also tested for a magnet, and the other methods have spin only where it found one. Free molecules and solids were relaxed in rev-vdW-DF2 too, in cells and meshes of their own, and each method has one cutoff for them and the slab. Atoms count as bonded within 1.22 times the sum of their covalent radii plus 0.1 Å, and hollows of different stacking aren't told apart. Wavenumbers are with the slab held still, so by the reduced mass the stretch of a bond to one of its atoms is too low, by up to about half where that atom is much the lighter.", "search": "The learned potential PET-MAD relaxed 112 starts, which were made by docking it at random sites. It then tried 96 changes to the lowest. Another learned potential relaxed 144 more starts. DFT relaxed 5 of the proposed structures.", "known_errors": ["Against 9 binding energies of H, O and small molecules on Ru, Rh and Ir, derived from measurements, the mean absolute error was 0.33 eV (29% of the mean size) in rev-vdW-DF2, 0.49 (43%) in r²SCAN+rVV10, 0.33 (29%) in optB88-vdW and 0.29 (25%) in RPBE. In rev-vdW-DF2, all of them were too strong. RPBE's error is mostly that of NH₃ and two alkanes, which it binds too weakly or not at all. In rev-vdW-DF2, 7 differences between them of over 0.2 eV (0.61 on average) were 25% off, and 100% had the right sign. So rev-vdW-DF2 missed our pass mark (0.2 eV and 25%, with differences under 50% off and 85% right in sign). Trends between faces are barely tested. No measured case had a halogen, a precursor or a large ligand, or was on Mo or a compound.", "A random 75 early fragments were searched again, about three times as hard and from another seed. In rev-vdW-DF2 that found a state over 0.1 eV lower (3% of a mean formation energy) in 6 of them, by at most 0.8 eV. The larger ones among them had had about 50 to 65 starts on PET-MAD, where later ones have 112."], "first_starts_that_became_something_else_on_PET-MAD": {"CH3C(O)CC(CH3)OH* + H*": 2}, "adsorption_energy_eV": {"reaction": "Hacac(g) → Hacac*", "rev-vdW-DF2": -2.0, "r²SCAN+rVV10": -2.43, "optB88-vdW": -2.03, "RPBE": -0.49, "range": "1.94 eV, 112% of their mean size (0.43 eV without RPBE)", "signs": "agree"}, "formation_energy_eV": {"reaction": "5 CH4(g) + 2 H2O(g) → Hacac* + 8 H2(g)", "rev-vdW-DF2": 3.29, "r²SCAN+rVV10": 3.59, "optB88-vdW": 3.2, "RPBE": 5.63, "range": "2.43 eV, 62% of their mean size (0.39 eV without RPBE)", "signs": "agree"}, "desorption": {"about": "Whole, by detailed balance with an ideal gas, assuming that every collision sticks with no barrier, on 15 sites a nm². It may react sooner. The adsorbate's atoms vibrate harmonically on a rigid slab, with imaginary modes and those under 50 cm⁻¹ raised to that, which understates the entropy of what is loosely bound.", "°C": [200, 300, 400], "rev-vdW-DF2_zero_point_change_on_adsorbing_eV": -0.0, "free_energy_of_adsorption_at_10_Pa_eV": {"rev-vdW-DF2": [-0.59, -0.3, -0.01], "r²SCAN+rVV10": [-1.01, -0.72, -0.44], "optB88-vdW": [-0.61, -0.32, -0.03]}, "log10_rate_constant_per_s": {"rev-vdW-DF2": [-2.4, 1.2, 3.7], "r²SCAN+rVV10": [-6.9, -2.5, 0.5], "optB88-vdW": [-2.6, 1.1, 3.6], "range": [4.5, 3.7, 3.2]}, "unbound_at_this_structure_or_too_weakly_bound_for_a_rate_in": ["RPBE"]}, "in_rev-vdW-DF2": {"bonded": "C to 1 Rh (×3); O to 1 Rh", "bonds_to_the_slab_Å": {"C5–Rh(s)": [2.2], "O6–Rh(s)": [2.1], "C7–Rh(s)": [2.15], "C9–Rh(s)": [2.25]}, "own_bonds_Å": {"C1–C5": 1.5, "C5–O6": 1.33, "C5–C7": 1.47, "C7–C9": 1.43, "C9–C10": 1.5, "C9–O14": 1.35}, "bader_charge_e": -0.24, "bader_charges_e": {"C1": 0.01, "C5": 0.6, "O6": -1.04, "C7": -0.1, "C9": 0.54, "C10": 0.02, "O14": -1.09}, "work_function_eV": {"clean": 5.15, "with_it": 4.62}, "d_band_centre_of_the_bonded_atoms_when_clean_eV": -1.6, "largest_move_of_a_slab_atom_Å": 0.08, "wavenumbers_cm-1": "41 67 70 131 158 168 181 191 231 287 344 362 382 449 463 564 611 808 846 854 861 953 976 985 989 1117 1178 1269 1318 1337 1342 1386 1403 1407 1410 1421 1496 2883 2910 2940 2972 2986 3018 3044 3051", "poses_and_their_eV_above_it_on_the_structures_mesh": [["C to 1 Rh (×3); O to 1 Rh", 0.0], ["C to 1 Rh (×3); O to 1 Rh", 0.06], ["O to 1 Rh (×2); C to 1 Rh (×2)", 0.13], ["O to 1 Rh (×2); C to 1 Rh (×2)", 0.22], ["C to 1 Rh (×2); O to 1 Rh; C to 2 Rh", 0.29]], "structure_Å": "C1 0.00 0.00 2.33; H2 0.04 0.20 3.41; H3 0.17 0.95 1.80; H4 0.80 -0.71 2.06; C5 -1.35 -0.58 1.99; O6 -1.54 -1.88 2.14; C7 -2.51 0.32 1.98; H8 -2.31 1.39 2.06; C9 -3.83 -0.14 2.28; C10 -4.92 0.78 2.74; H11 -5.91 0.39 2.46; H12 -4.90 0.86 3.84; H13 -4.78 1.80 2.33; O14 -4.06 -1.43 2.62; H15 -3.20 -1.92 2.47; Rh(s) -1.35 -1.64 0.06; Rh(s) -3.47 0.07 0.07"}, "run_times": ["a search for a fragment's poses with the learned potential PET-MAD (87 atoms): 619 s on 16 vCPUs (AMD EPYC).", "relaxations with a learned potential, and not DFT (87 atoms): 30 s on one shared H100.", "rev-vdW-DF2 relaxation of a slab, 6 runs (72 to 87 atoms): 34 to 531 s each on 16 vCPUs (AMD EPYC, Intel Xeon).", "rev-vdW-DF2 single point on a slab, with a search for lower electronic states, 3 runs (72 to 87 atoms): 25 to 363 s each on 16 vCPUs (AMD EPYC).", "r²SCAN+rVV10 single point on a slab, with a search for lower electronic states, 2 runs (72 to 87 atoms): 122 to 564 s each on 16 vCPUs (AMD EPYC, Intel Xeon).", "optB88-vdW single point on a slab, with a search for lower electronic states, 2 runs (72 to 87 atoms): 38 to 72 s each on 16 vCPUs (AMD EPYC, Intel Xeon).", "RPBE single point on a slab, with a search for lower electronic states, 2 runs (72 to 87 atoms): 29 to 50 s each on 16 vCPUs (AMD EPYC).", "rev-vdW-DF2 force constants of an adsorbate by finite differences in the DFT code, 3 runs (87 atoms): 578 to 1,194 s each on 16 vCPUs (AMD EPYC, Intel Xeon)."]}